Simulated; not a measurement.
{"formula": "Cu2ZnSiTe4", "space_group": "I-42m", "property": "point defect", "of": {"defect": "Cu vacancy"}, "method": {"name": "DD-RSH-CAM supercell at one k-point, with the atoms relaxed from where r²SCAN+rVV10 left them after a search in PBEsol, and corrected for its size, with r²SCAN+rVV10's changes of energy in a larger supercell of 128 atoms", "program": "VASP 6.6.1, with our DFT code for the band gap and the permittivities, and pydefect 0.10.1 for the correction", "known_error": "This sort of defect wasn't checked systematically, but donors' levels deeper than 0.1 eV were 0.4 eV from measured ones on average, and anion vacancies' 0.2 eV; those tests had no larger supercell and no relaxation in the hybrid."}, "notes": ["Charges from +1 to −1 were calculated, in a supercell of 48 atoms whose images lie 11.1 Å apart. There, at one mean-value k-point, away from Γ, VASP relaxed six defect structures with PBEsol, and then, with r²SCAN+rVV10, the best at each charge that the defect held. A relaxation stops, often at its first step in the second functional, once it is predicted to gain under 4 meV more in the first or 8 meV in the second, and that gain is counted. One that runs out of steps may have up to 50 meV left. The size correction (after Kumagai and Oba) uses a static permittivity of 12.6 to 12.7 by axis.", "A shallow level's depth isn't the hybrid's own, since the model takes its mass and permittivity from the study in r²SCAN.", "The remaining notes are on the crystal's structure and ground state.", "r²SCAN+rVV10 puts Cu's and Ag's filled d levels too high, so such a compound's gap is typically 0.6 to 1.1 eV too narrow, and can close.", "With spin–orbit coupling a gap in r²SCAN+rVV10 is usually too narrow, so it needn't be nearer the real one than the gap without."], "caution": "Some of these results are doubtful; see the notes after them.", "values": {"host_band_gap_eV": 1.38, "stable_charges": [0, -1], "transition_levels": [{"charges": "0/-1", "above_valence_band_eV": 0.04, "below_conduction_band_eV": 1.34, "kind": "shallow acceptor"}]}, "structure": {"cell": {"a": 5.947, "c": 11.842}, "sites": [["Cu", "4d", 0, 0.5, 0.25], ["Zn", "2a", 0, 0, 0], ["Si", "2b", 0, 0, 0.5], ["Te", "8i", 0.2422, 0.2422, 0.3703]], "relaxed_in": "r²SCAN+rVV10", "starting_structure": "a calculated one from the Materials Project"}, "ground_state": {"method": "r²SCAN+rVV10", "program": "our DFT code", "energy_above_hull_meV_per_atom": 11, "magnetic_order": "none"}, "notes_on_the_results": {"notes": ["VASP then relaxed the perfect cell and two of the defect's structures in DD-RSH-CAM, on the same lattice but without dispersion forces. The perfect cell's atoms moved by up to 0.05 Å, which gained 0.25 eV, and the defect's structures were given the same moves beforehand. The valence-band top is the perfect cell's highest level, moved by r²SCAN's step from its k-point to the true top. The gap of 1.38 eV is DD-RSH-CAM's by our DFT code on r²SCAN's structure, plus the 0.17 eV by which relaxing widened it at the cell's k-point. These values leave out spin–orbit coupling, which narrows the ground state's gap by 0.17 eV. DD-RSH-CAM's share of exact exchange falls from 100% at short range to 9% at long range, which is the inverse of the crystal's electronic permittivity, and is half way between at 0.4 Å. In our tests DD-RSH-CAM gives Cu₂O its measured gap, but makes those of CuCl, CuBr and CuI 0.5 to 0.8 eV too wide.", "With r²SCAN+rVV10, VASP also relaxed the states that are stable or nearly so in a larger supercell, of 128 atoms whose images lie 16.8 Å apart, and corrected them likewise. That changed their energies by 0.00 eV at −1. DD-RSH-CAM wasn't run in that cell, and its energies at those charges are given the same changes.", "As the Fermi level rises through the gap, the defect's charge goes from 0 to −1. (0/−1) is shallow: no deeper state of its hole was found, and a hydrogen-like model with a calculated band mass of 0.46 free-electron masses binds it by roughly 0.039 eV. No positive state was found to be stable in the gap.", "Counting from the valence-band top, the study from r²SCAN+rVV10's energies, in HSE06's gap of 1.0 eV, has (0/−1) shallow, about 0.039 eV from the valence-band top by a hydrogen-like model.", "At a charge of −1, its 4 nearest Te (at first 2.56 Å away) move about 0.2 Å inwards.", "In DD-RSH-CAM some of the charge is in a band at a charge of 0, so that state is left out.", "The defect's own relaxation in DD-RSH-CAM gained 0.04 eV at −1.", "These further numbers aren't settled. A state at a charge of 0 isn't counted, since some of the charge is in a band. If it is counted, then by DD-RSH-CAM's own states, at 0 and −1, (0/−1) lies 0.17 eV above the valence-band top. The energy of so spread a hole depends on the cell. At its one k-point, the perfect crystal's highest filled level lies 0.13 eV below the valence-band top, and the hole gains up to 0.16 eV by exchange with itself."]}, "run_times": {"this_property": ["Our DFT code, r²SCAN DFPT permittivity and Born charges with their ground state (8 atoms, 200 k-points, further k-points of its own for the field's response): 82 s on 4 vCPUs (AMD EPYC 9R45).", "Our DFT code, RPA@r²SCAN dielectric matrix at one q-point with its ground state (8 atoms, 4 k-points, 874 empty bands, 150 eV screening cutoff): 21 s on 16 vCPUs (AMD EPYC).", "Our DFT code, DD-RSH-CAM single point (8 atoms, 75 k-points): 45 s on 16 vCPUs (AMD EPYC).", "Our DFT code, DD-RSH-CAM's screened stand-in single point with band energies (8 atoms, 75 k-points, bands at 3 k-points): 79 s on 16 vCPUs (AMD EPYC).", "Our DFT code, r²SCAN single point, 2 runs (8 atoms): 11 s (200 k-points) and 14 s (75 k-points) on 4 vCPUs (Intel Xeon).", "Our DFT code, r²SCAN single point with band energies, 3 runs (8 atoms): from 9 s (5×5×5 k-mesh, bands at 4 k-points) to 24 s (147 k-points, bands at 70 k-points) on 4 vCPUs (Intel Xeon 6975P-C), summing to 44 s.", "Our DFT code, HSE06 single point with band energies (8 atoms, 75 k-points, bands at 3 k-points): 61 s on 16 vCPUs (AMD EPYC).", "Our DFT code, r²SCAN DFPT Γ-point phonons, permittivity and Born charges with their ground state (8 atoms, 200 k-points, further k-points of its own for the field's response): 5.5 min on 4 vCPUs (Intel Xeon Platinum 8488C).", "pydefect, finite-size charge corrections, 7 runs: 2 to 3 s each on 4 vCPUs, summing to 15 s.", "Its runs, timed or not, include those on the perfect crystal, and the semilocal search for the defect's structures."]}}